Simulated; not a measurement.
{"formula": "MgSn3Te4", "space_group": "P4/mmm", "property": "electric field gradients and quadrupole couplings", "method": {"name": "r²SCAN+rVV10", "program": "dft", "known_error": "In our tests on 74 crystals, 83 quadrupole couplings of various elements lay typically 10% from the measured ones, and within 25% four times in five, though small ones can be far off."}, "notes": ["The gradients are for atoms at rest. Vzz is the tensor's principal value of largest size. A coupling is the size of eQVzz/h, for the isotope's tabulated quadrupole moment Q (Stone, IAEA, INDC(NDS)-0833, 2021). A site's number counts its element's sites in the structure's order.", "Spin–orbit coupling is left out, which can move the gradients at and beside Sn and Te. In our tests it moved some heavy elements' by next to nothing, and Bi's in Bi₂Se₃ by over half."], "structure": {"cell": {"a": 4.432, "c": 12.427}, "sites": [["Mg", "1a", 0, 0, 0], ["Sn", "1b", 0, 0, 0.5], ["Sn", "2h", 0.5, 0.5, 0.2464], ["Te", "1c", 0.5, 0.5, 0], ["Te", "1d", 0.5, 0.5, 0.5], ["Te", "2g", 0, 0, 0.2389]], "relaxed_in": "r²SCAN+rVV10", "starting_structure": "a calculated one from the Alexandria database"}, "values": {"sites": {"Mg": {"Vzz_1e21_V_per_m2": -0.78, "asymmetry": 0.0, "Vzz_axis": "along c (towards a neighbouring Te)", "isotope": "25Mg", "quadrupole_coupling_size_MHz": 3.76, "highest_NQR_line_MHz": 1.13}, "Sn1": {"Vzz_1e21_V_per_m2": 6.61, "asymmetry": 0.0}, "Sn2": {"Vzz_1e21_V_per_m2": -0.52, "asymmetry": 0.0}, "Te1": {"Vzz_1e21_V_per_m2": 16.2, "asymmetry": 0.0}, "Te2": {"Vzz_1e21_V_per_m2": -1.43, "asymmetry": 0.0}, "Te3": {"Vzz_1e21_V_per_m2": -6.32, "asymmetry": 0.0}}}, "ground_state": {"method": "r²SCAN+rVV10", "program": "dft", "energy_above_hull_meV_per_atom": 32, "magnetic_order": "none"}, "notes_on_the_results": {"notes": ["At Sn1, Sn2, Te1, Te2 and Te3, a coarser mesh of k-points may change the gradient by up to a quarter, or by 0.04 × 10²¹ V/m² where it is small."]}, "run_times": {"this_property": ["r²SCAN+rVV10 single point with electric field gradients, 2 runs (8 atoms): 10 s (768 k-points) and 18 s (1,600 k-points) on 16 vCPUs (AMD EPYC)."]}}